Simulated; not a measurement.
{"formula": "LiPa5Se8", "space_group": "I-4", "property": "plasma frequency and Fermi velocity", "method": {"name": "r²SCAN", "program": "The DFT code and BoltzTraP2 26.3.1", "known_error": "In our tests on 28 metals, its plasma frequencies missed the measured ones by 13% in the median and were mostly too high, most of all in the magnets Fe and FeSn, at 1.7 and 2.6 times the measured."}, "notes": ["BoltzTraP2 interpolated the bands from 242 irreducible k-points. The sums over the Fermi surface are at 300 K, without spin–orbit coupling. The plasma frequency is Drude's, unscreened. All electrons are taken to have one mean free path λ, which isn't calculated. Correlations that make electrons heavier are left out.", "In reality an actinide's 5f bands are much changed by spin–orbit coupling and by correlation, which are left out, so these figures are only a rough guide wherever those bands reach the Fermi level.", "These are the figures of the magnetic order that is given, and can change much with that order.", "The remaining notes are on the crystal's structure and ground state.", "Few compounds of Pa have been made, so a missing competing phase is likelier than usual.", "A partly filled 5f shell has several states in r²SCAN, and a calculation can end in one that is up to 0.1 eV per atom above the lowest, with another gap and another ranking of the magnetic orders.", "r²SCAN puts the filled 5f levels of protactinium too high and the empty ones too low, which can close a gap, and then makes its magnetic order unreliable.", "r²SCAN can give a metal moments that are too large, or that the real one lacks, and can choose the wrong order."], "caution": "The crystal's structure or ground state is in some doubt; see the notes after the results.", "values": {"plasma_frequency_eV": 0.61, "rms_fermi_velocity_1e5_m_per_s": 0.92, "resistivity_times_mean_free_path_1e-16_ohm_m2": 148, "lowest_plasma_frequency_eV": 0.6, "highest_plasma_frequency_eV": 0.61, "resistivity_times_mean_free_path_along_best_axis_1e-16_ohm_m2": 141, "resistivity_times_mean_free_path_along_worst_axis_1e-16_ohm_m2": 166, "spin_polarisation_of_current_percent": -14}, "structure": {"cell": {"a": 8.611, "c": 8.981}, "sites": [["Li", "2a", 0, 0, 0], ["Pa", "2c", 0, 0.5, 0.25], ["Pa", "8g", 0.1157, 0.2586, 0.6333], ["Se", "8g", 0.0745, 0.3115, 0.9602], ["Se", "8g", 0.0752, 0.18, 0.3137]], "relaxed_in": "r²SCAN", "starting_structure": "a calculated one from the Alexandria database"}, "ground_state": {"method": "r²SCAN", "program": "dft", "energy_above_hull_meV_per_atom": 64, "magnetic_order": "ferromagnetic"}, "notes_on_the_results": {"notes": ["The plasma frequency is 0.61 eV in the ab plane and 0.60 along c, with a root mean square of 0.61.", "The resistivity times λ is 141 × 10⁻¹⁶ Ω m² in the ab plane and 166 along c, with a harmonic mean of 148.", "The mean plasma frequency is 0.40 eV for the majority spin and 0.46 eV for the minority spin, which add in squares. In these sums the two spins have 0.34 and 0.05 states per eV and atom, with root-mean-square velocities of 0.65 and 1.94 × 10⁵ m/s. With one relaxation time, the current's spin polarisation is 14%, in favour of the minority spin.", "The remaining notes are on the crystal's structure and ground state.", "The ground state's moments on protactinium are the spins alone, without the orbital moments that spin–orbit coupling brings. The real moments on protactinium, and their order, may be quite different, or they may vanish.", "Spin–orbit coupling takes the ground state's density of states at the Fermi level from 0.50 to 0.95 per eV per atom. So large a change may come from a sharp peak, and is then unreliable."]}, "run_times": {"this_property": ["r²SCAN single point with band energies, 5 runs (14 atoms, 256 k-points, spin-polarised): from 42 s (bands at 36 k-points) to 6.5 min (bands at 320 k-points) on 16 vCPUs, summing to 20 min.", "BoltzTraP2, band interpolation and Boltzmann transport, 3 runs (14 atoms, 20 bands): from 6 s (36 irreducible k-points) to 9 s (105 irreducible k-points) on 4 vCPUs (AMD EPYC), summing to 23 s.", "Together these used 5.2 vCPU-hours."]}}